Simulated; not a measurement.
{"series": "Short-range repulsion between Sc and another atom", "what_changes": "the other atom's element", "about": "These values are gathered from the members' own records, and the series may have further members that aren't given here. A pair of members is compared in the methods that have both. The methods disagree on it if two put it in opposite orders, each by more than any stated margin, and it's otherwise too close to tell if one is within that margin. Signs are counted likewise. A percentage is null where the mean size is within the margin. Agreement between methods doesn't show that they're right.", "quantities": [{"quantity": "the closest approach at 10 eV, in Å", "methods_and_checks": [{"for": ["H", "He", "Li", "Be", "B", "C", "N", "F", "Ne", "Na", "Mg", "Al", "Si", "P", "S", "Cl", "Ar", "K", "Ca", "Sc", "Ti", "Cr", "Mn", "Fe", "Co", "Ni", "Cu", "Zn", "Ga", "As", "Se", "Br", "Kr", "Rb", "Sr", "Y", "Zr", "Nb", "Mo", "Ru", "Rh", "Pd", "Ag", "In", "Sn", "Sb", "Te", "I", "Xe", "Cs", "Ba", "La", "Lu", "Hf", "Ta", "W", "Re", "Os", "Ir", "Pt", "Au", "Hg", "Tl", "Pb", "Bi"], "about": "All-electron calculations in PySCF, spin-unrestricted, with scalar relativity (spin-free X2C), Gaussian nuclei, density fitting and no spin–orbit coupling. The basis is Dyall's uncontracted all-electron triple-zeta one, to which we added even-tempered diffuse functions, and d and f functions in its gaps. It has no counterpoise correction. Of the functionals, r²SCAN is the main one, and only ωB97M-V has a term for dispersion. At each distance r²SCAN searched the spins and the numbers of filled σ, π, δ and φ orbitals, in the like double-zeta basis, with real orbitals and the symmetry C2v. It moved one electron at a time, tried the neighbouring distances' configurations and orbitals, and tried opposite spins on the two atoms. The other methods ranked up to twelve of its configurations within 2 eV of its lowest, in that basis. Its own lowest few and each of theirs were then run in the triple-zeta basis, where each method gives its lowest. They all start from r²SCAN's orbitals, so they can miss a state that it puts higher or lacks, as where Hartree–Fock would part the two spins further, or slide into another of the same symmetry. No solution's stability was tested, so one may be a saddle point, and too high. For each free atom, up to eight within 2 eV were run in every method. A d-block atom was also run from every high-spin filling of its s and d orbitals, and of their hybrids. Under about 100 eV, Hartree–Fock then made a like search of its own for the pair, and gives the lower of its two results. MP2 and CCSD(T) weren't run on that search's states. The turning point of a head-on collision with that energy in the centre-of-mass frame, by interpolating each method's energies. MP2 and CCSD(T) freeze the inner shells of heavy pairs. Hartree–Fock has no correlation, so it's also tallied apart. Pairs of noble gases missed our check against 26 curves of 14 pairs, which were fitted to the scattering of fast beams between 1954 and 1974, and mostly come from one review (Leonas, Sov. Phys. Usp. 15, 266 (1973)). At the middles of those curves, from 0.4 to 78 eV, r²SCAN's closest approach is off by a mean 5.4% (the mark was 5%, the signed mean is +3.7% and the worst 13%), CCSD(T)'s by 5.4% and the ZBL formula's by 9.7%. In its changes between pairs, of a mean 0.61 Å, r²SCAN is off by 21% (the mark was a third), with the right sign in 219 of the 222 over 0.1 Å. Other pairs are unchecked."}, {"for": ["Tc"], "about": "All-electron calculations in PySCF, spin-unrestricted, with scalar relativity (spin-free X2C), Gaussian nuclei, density fitting and no spin–orbit coupling. The basis is Dyall's uncontracted all-electron triple-zeta one, to which we added even-tempered diffuse functions, and d and f functions in its gaps. It has no counterpoise correction. Of the functionals, r²SCAN is the main one, and only ωB97M-V has a term for dispersion. At each distance r²SCAN searched the spins and the numbers of filled σ, π, δ and φ orbitals, in the like double-zeta basis, with real orbitals and the symmetry C2v. It moved one electron at a time, tried the neighbouring distances' configurations and orbitals, and tried opposite spins on the two atoms. The other methods ranked up to twelve of its configurations within 2 eV of its lowest, in that basis. Its own lowest few and each of theirs were then run in the triple-zeta basis, where each method gives its lowest. They all start from r²SCAN's orbitals, so they can miss a state that it puts higher or lacks, as where Hartree–Fock would part the two spins further, or slide into another of the same symmetry. No solution's stability was tested, so one may be a saddle point, and too high. For each free atom, up to eight within 2 eV were run in every method. A d-block atom was also run from every high-spin filling of its s and d orbitals, and of their hybrids. Under about 100 eV, Hartree–Fock then made a like search of its own for the pair, and gives the lower of its two results. MP2 and CCSD(T) weren't run on that search's states. Since r²SCAN doesn't keep Tc's d⁵s², every method, with MP2 and CCSD(T), was also run under about 15 eV from the free atoms' Hartree–Fock orbitals, with Tc in that state and any spins opposed, and gives its lowest result. The turning point of a head-on collision with that energy in the centre-of-mass frame, by interpolating each method's energies. MP2 and CCSD(T) freeze the inner shells of heavy pairs. Hartree–Fock has no correlation, so it's also tallied apart. Pairs of noble gases missed our check against 26 curves of 14 pairs, which were fitted to the scattering of fast beams between 1954 and 1974, and mostly come from one review (Leonas, Sov. Phys. Usp. 15, 266 (1973)). At the middles of those curves, from 0.4 to 78 eV, r²SCAN's closest approach is off by a mean 5.4% (the mark was 5%, the signed mean is +3.7% and the worst 13%), CCSD(T)'s by 5.4% and the ZBL formula's by 9.7%. In its changes between pairs, of a mean 0.61 Å, r²SCAN is off by 21% (the mark was a third), with the right sign in 219 of the 222 over 0.1 Å. Other pairs are unchecked."}], "members": [{"member": "H", "r²SCAN": 0.877, "LDA": 0.862, "PBE0": 0.874, "ωB97M-V": 0.87, "Hartree–Fock": 0.904, "MP2": 0.876, "CCSD(T)": 0.874}, {"member": "He", "r²SCAN": 1.115, "LDA": 1.089, "PBE0": 1.111, "ωB97M-V": 1.116, "Hartree–Fock": 1.143, "MP2": 1.121, "CCSD(T)": 1.122}, {"member": "Li", "r²SCAN": 1.173, "LDA": 1.147, "PBE0": 1.176, "ωB97M-V": 1.18, "Hartree–Fock": 1.222, "MP2": 1.194, "CCSD(T)": 1.189}, {"member": "Be", "r²SCAN": 1.197, "LDA": 1.166, "PBE0": 1.204, "ωB97M-V": 1.215, "Hartree–Fock": 1.281, "MP2": 1.233, "CCSD(T)": 1.234}, {"member": "B", "r²SCAN": 1.127, "LDA": 1.096, "PBE0": 1.131, "ωB97M-V": 1.134, "Hartree–Fock": 1.218, "MP2": 1.139, "CCSD(T)": 1.153}, {"member": "C", "r²SCAN": 1.089, "LDA": 1.064, "PBE0": 1.091, "ωB97M-V": 1.096, "Hartree–Fock": 1.163, "MP2": 1.097, "CCSD(T)": 1.11}, {"member": "N", "r²SCAN": 1.083, "LDA": 1.055, "PBE0": 1.081, "ωB97M-V": 1.084, "Hartree–Fock": 1.158, "MP2": 1.085, "CCSD(T)": 1.096}, {"member": "F", "r²SCAN": 1.161, "LDA": 1.135, "PBE0": 1.16, "ωB97M-V": 1.163, "Hartree–Fock": 1.2, "MP2": 1.159, "CCSD(T)": 1.166}, {"member": "Ne", "r²SCAN": 1.369, "LDA": 1.346, "PBE0": 1.371, "ωB97M-V": 1.376, "Hartree–Fock": 1.4, "MP2": 1.381, "CCSD(T)": 1.381}, {"member": "Na", "r²SCAN": 1.469, "LDA": 1.445, "PBE0": 1.475, "ωB97M-V": 1.482, "Hartree–Fock": 1.528, "MP2": 1.491, "CCSD(T)": 1.485}, {"member": "Mg", "r²SCAN": 1.524, "LDA": 1.505, "PBE0": 1.541, "ωB97M-V": 1.556, "Hartree–Fock": 1.584, "MP2": 1.558, "CCSD(T)": 1.559}, {"member": "Al", "r²SCAN": 1.474, "LDA": 1.446, "PBE0": 1.485, "ωB97M-V": 1.49, "Hartree–Fock": 1.572, "MP2": 1.485, "CCSD(T)": 1.499}, {"member": "Si", "r²SCAN": 1.431, "LDA": 1.4, "PBE0": 1.438, "ωB97M-V": 1.443, "Hartree–Fock": 1.523, "MP2": 1.444, "CCSD(T)": 1.453}, {"member": "P", "r²SCAN": 1.428, "LDA": 1.397, "PBE0": 1.432, "ωB97M-V": 1.44, "Hartree–Fock": 1.514, "MP2": 1.443, "CCSD(T)": 1.451}, {"member": "S", "r²SCAN": 1.42, "LDA": 1.391, "PBE0": 1.423, "ωB97M-V": 1.43, "Hartree–Fock": 1.492, "MP2": 1.427, "CCSD(T)": 1.435}, {"member": "Cl", "r²SCAN": 1.449, "LDA": 1.418, "PBE0": 1.449, "ωB97M-V": 1.455, "Hartree–Fock": 1.511, "MP2": 1.448, "CCSD(T)": 1.458}, {"member": "Ar", "r²SCAN": 1.607, "LDA": 1.571, "PBE0": 1.611, "ωB97M-V": 1.621, "Hartree–Fock": 1.675, "MP2": 1.624, "CCSD(T)": 1.628}, {"member": "K", "r²SCAN": 1.612, "LDA": 1.57, "PBE0": 1.618, "ωB97M-V": 1.632, "Hartree–Fock": 1.719, "MP2": 1.641, "CCSD(T)": 1.648}, {"member": "Ca", "r²SCAN": 1.549, "LDA": 1.516, "PBE0": 1.569, "ωB97M-V": 1.595, "Hartree–Fock": 1.688, "MP2": 1.603, "CCSD(T)": 1.618}, {"member": "Sc", "r²SCAN": 1.459, "LDA": 1.418, "PBE0": 1.471, "ωB97M-V": 1.487, "Hartree–Fock": 1.602, "MP2": 1.471, "CCSD(T)": 1.501}, {"member": "Ti", "r²SCAN": 1.398, "LDA": 1.35, "PBE0": 1.402, "ωB97M-V": 1.417, "Hartree–Fock": 1.562, "MP2": 1.383, "CCSD(T)": 1.425}, {"member": "Cr", "r²SCAN": 1.337, "LDA": 1.289, "PBE0": 1.348, "ωB97M-V": 1.353, "Hartree–Fock": 1.529, "MP2": 1.299, "CCSD(T)": 1.356}, {"member": "Mn", "r²SCAN": 1.302, "LDA": 1.25, "PBE0": 1.322, "ωB97M-V": 1.336, "Hartree–Fock": 1.557, "MP2": 1.232, "CCSD(T)": 1.338}, {"member": "Fe", "r²SCAN": 1.251, "LDA": 1.213, "PBE0": 1.269, "ωB97M-V": 1.281, "Hartree–Fock": 1.508, "MP2": 1.198, "CCSD(T)": 1.278}, {"member": "Co", "r²SCAN": 1.247, "LDA": 1.212, "PBE0": 1.262, "ωB97M-V": 1.274, "Hartree–Fock": 1.509, "MP2": 1.202, "CCSD(T)": 1.266}, {"member": "Ni", "r²SCAN": 1.294, "LDA": 1.265, "PBE0": 1.31, "ωB97M-V": 1.32, "Hartree–Fock": 1.498, "MP2": 1.26, "CCSD(T)": 1.31}, {"member": "Cu", "r²SCAN": 1.393, "LDA": 1.372, "PBE0": 1.418, "ωB97M-V": 1.427, "Hartree–Fock": 1.512, "MP2": 1.407, "CCSD(T)": 1.428}, {"member": "Zn", "r²SCAN": 1.534, "LDA": 1.51, "PBE0": 1.556, "ωB97M-V": 1.569, "Hartree–Fock": 1.626, "MP2": 1.566, "CCSD(T)": 1.576}, {"member": "Ga", "r²SCAN": 1.532, "LDA": 1.503, "PBE0": 1.549, "ωB97M-V": 1.556, "Hartree–Fock": 1.631, "MP2": 1.542, "CCSD(T)": 1.564}, {"member": "As", "r²SCAN": 1.529, "LDA": 1.497, "PBE0": 1.536, "ωB97M-V": 1.546, "Hartree–Fock": 1.617, "MP2": 1.545, "CCSD(T)": 1.553}, {"member": "Se", "r²SCAN": 1.528, "LDA": 1.499, "PBE0": 1.533, "ωB97M-V": 1.543, "Hartree–Fock": 1.602, "MP2": 1.538, "CCSD(T)": 1.547}, {"member": "Br", "r²SCAN": 1.565, "LDA": 1.533, "PBE0": 1.566, "ωB97M-V": 1.572, "Hartree–Fock": 1.628, "MP2": 1.563, "CCSD(T)": 1.575}, {"member": "Kr", "r²SCAN": 1.714, "LDA": 1.676, "PBE0": 1.718, "ωB97M-V": 1.727, "Hartree–Fock": 1.785, "MP2": 1.73, "CCSD(T)": 1.735}, {"member": "Rb", "r²SCAN": 1.723, "LDA": 1.682, "PBE0": 1.726, "ωB97M-V": 1.741, "Hartree–Fock": 1.826, "MP2": 1.746, "CCSD(T)": 1.755}, {"member": "Sr", "r²SCAN": 1.677, "LDA": 1.647, "PBE0": 1.693, "ωB97M-V": 1.721, "Hartree–Fock": 1.804, "MP2": 1.718, "CCSD(T)": 1.735}, {"member": "Y", "r²SCAN": 1.593, "LDA": 1.557, "PBE0": 1.602, "ωB97M-V": 1.619, "Hartree–Fock": 1.71, "MP2": 1.603, "CCSD(T)": 1.631}, {"member": "Zr", "r²SCAN": 1.529, "LDA": 1.485, "PBE0": 1.527, "ωB97M-V": 1.541, "Hartree–Fock": 1.645, "MP2": 1.519, "CCSD(T)": 1.55}, {"member": "Nb", "r²SCAN": 1.475, "LDA": 1.436, "PBE0": 1.478, "ωB97M-V": 1.484, "Hartree–Fock": 1.606, "MP2": 1.457, "CCSD(T)": 1.487}, {"member": "Mo", "r²SCAN": 1.452, "LDA": 1.409, "PBE0": 1.455, "ωB97M-V": 1.459, "Hartree–Fock": 1.595, "MP2": 1.427, "CCSD(T)": 1.463}, {"member": "Tc", "r²SCAN": 1.395, "LDA": 1.357, "PBE0": 1.399, "ωB97M-V": 1.408, "Hartree–Fock": 1.544, "MP2": 1.371, "CCSD(T)": 1.413}, {"member": "Ru", "r²SCAN": 1.368, "LDA": 1.336, "PBE0": 1.373, "ωB97M-V": 1.38, "Hartree–Fock": 1.48, "MP2": 1.346, "CCSD(T)": 1.38}, {"member": "Rh", "r²SCAN": 1.376, "LDA": 1.346, "PBE0": 1.382, "ωB97M-V": 1.39, "Hartree–Fock": 1.467, "MP2": 1.355, "CCSD(T)": 1.385}, {"member": "Pd", "r²SCAN": 1.444, "LDA": 1.42, "PBE0": 1.456, "ωB97M-V": 1.472, "Hartree–Fock": 1.526, "MP2": 1.437, "CCSD(T)": 1.459}, {"member": "Ag", "r²SCAN": 1.569, "LDA": 1.54, "PBE0": 1.584, "ωB97M-V": 1.597, "Hartree–Fock": 1.658, "MP2": 1.577, "CCSD(T)": 1.593}, {"member": "In", "r²SCAN": 1.7, "LDA": 1.666, "PBE0": 1.712, "ωB97M-V": 1.722, "Hartree–Fock": 1.781, "MP2": 1.701, "CCSD(T)": 1.724}, {"member": "Sn", "r²SCAN": 1.679, "LDA": 1.644, "PBE0": 1.688, "ωB97M-V": 1.697, "Hartree–Fock": 1.777, "MP2": 1.678, "CCSD(T)": 1.697}, {"member": "Sb", "r²SCAN": 1.697, "LDA": 1.656, "PBE0": 1.702, "ωB97M-V": 1.71, "Hartree–Fock": 1.789, "MP2": 1.701, "CCSD(T)": 1.713}, {"member": "Te", "r²SCAN": 1.69, "LDA": 1.655, "PBE0": 1.692, "ωB97M-V": 1.702, "Hartree–Fock": 1.767, "MP2": 1.694, "CCSD(T)": 1.704}, {"member": "I", "r²SCAN": 1.723, "LDA": 1.685, "PBE0": 1.722, "ωB97M-V": 1.729, "Hartree–Fock": 1.792, "MP2": 1.718, "CCSD(T)": 1.73}, {"member": "Xe", "r²SCAN": 1.851, "LDA": 1.81, "PBE0": 1.854, "ωB97M-V": 1.865, "Hartree–Fock": 1.932, "MP2": 1.862, "CCSD(T)": 1.87}, {"member": "Cs", "r²SCAN": 1.828, "LDA": 1.787, "PBE0": 1.832, "ωB97M-V": 1.846, "Hartree–Fock": 1.94, "MP2": 1.848, "CCSD(T)": 1.86}, {"member": "Ba", "r²SCAN": 1.755, "LDA": 1.726, "PBE0": 1.772, "ωB97M-V": 1.797, "Hartree–Fock": 1.891, "MP2": 1.798, "CCSD(T)": 1.814}, {"member": "La", "r²SCAN": 1.665, "LDA": 1.624, "PBE0": 1.674, "ωB97M-V": 1.687, "Hartree–Fock": 1.808, "MP2": 1.684, "CCSD(T)": 1.709}, {"member": "Lu", "r²SCAN": 1.584, "LDA": 1.55, "PBE0": 1.606, "ωB97M-V": 1.622, "Hartree–Fock": 1.712, "MP2": 1.581, "CCSD(T)": 1.624}, {"member": "Hf", "r²SCAN": 1.549, "LDA": 1.512, "PBE0": 1.558, "ωB97M-V": 1.574, "Hartree–Fock": 1.667, "MP2": 1.546, "CCSD(T)": 1.581}, {"member": "Ta", "r²SCAN": 1.504, "LDA": 1.469, "PBE0": 1.513, "ωB97M-V": 1.529, "Hartree–Fock": 1.63, "MP2": 1.489, "CCSD(T)": 1.527}, {"member": "W", "r²SCAN": 1.488, "LDA": 1.446, "PBE0": 1.495, "ωB97M-V": 1.501, "Hartree–Fock": 1.621, "MP2": 1.459, "CCSD(T)": 1.497}, {"member": "Re", "r²SCAN": 1.457, "LDA": 1.419, "PBE0": 1.466, "ωB97M-V": 1.482, "Hartree–Fock": 1.609, "MP2": 1.43, "CCSD(T)": 1.476}, {"member": "Os", "r²SCAN": 1.419, "LDA": 1.389, "PBE0": 1.426, "ωB97M-V": 1.439, "Hartree–Fock": 1.538, "MP2": 1.398, "CCSD(T)": 1.433}, {"member": "Ir", "r²SCAN": 1.419, "LDA": 1.39, "PBE0": 1.425, "ωB97M-V": 1.436, "Hartree–Fock": 1.512, "MP2": 1.406, "CCSD(T)": 1.436}, {"member": "Pt", "r²SCAN": 1.464, "LDA": 1.439, "PBE0": 1.474, "ωB97M-V": 1.485, "Hartree–Fock": 1.55, "MP2": 1.458, "CCSD(T)": 1.482}, {"member": "Au", "r²SCAN": 1.578, "LDA": 1.551, "PBE0": 1.594, "ωB97M-V": 1.608, "Hartree–Fock": 1.667, "MP2": 1.581, "CCSD(T)": 1.606}, {"member": "Hg", "r²SCAN": 1.727, "LDA": 1.696, "PBE0": 1.742, "ωB97M-V": 1.758, "Hartree–Fock": 1.808, "MP2": 1.747, "CCSD(T)": 1.768}, {"member": "Tl", "r²SCAN": 1.745, "LDA": 1.711, "PBE0": 1.757, "ωB97M-V": 1.769, "Hartree–Fock": 1.817, "MP2": 1.758, "CCSD(T)": 1.775}, {"member": "Pb", "r²SCAN": 1.737, "LDA": 1.699, "PBE0": 1.744, "ωB97M-V": 1.753, "Hartree–Fock": 1.834, "MP2": 1.734, "CCSD(T)": 1.753}, {"member": "Bi", "r²SCAN": 1.757, "LDA": 1.713, "PBE0": 1.761, "ωB97M-V": 1.769, "Hartree–Fock": 1.852, "MP2": 1.761, "CCSD(T)": 1.77}], "agreement": {"margin": 0.005, "all methods but Hartree–Fock": {"on_each_member's_sign": {"agree": 66, "disagree": 0}, "on_each_pair's_order": {"agree": 2023, "disagree": 43, "too_close_to_tell": 79}}, "all methods": {"on_each_member's_sign": {"agree": 66, "disagree": 0}, "on_each_pair's_order": {"agree": 1907, "disagree": 158, "too_close_to_tell": 80}}, "LDA against r²SCAN": {"on_each_member's_sign": {"agree": 66, "disagree": 0}, "on_each_pair's_order": {"agree": 2087, "disagree": 3, "too_close_to_tell": 55}, "mean_difference": -0.0333, "mean_absolute_difference_as_percent_of_the_mean_size": 2.2, "mean_absolute_difference_in_changes_between_members_as_percent_of_their_mean_size": 3.7}, "PBE0 against r²SCAN": {"on_each_member's_sign": {"agree": 66, "disagree": 0}, "on_each_pair's_order": {"agree": 2093, "disagree": 0, "too_close_to_tell": 52}, "mean_difference": 0.00803, "mean_absolute_difference_as_percent_of_the_mean_size": 0.6, "mean_absolute_difference_in_changes_between_members_as_percent_of_their_mean_size": 3.4}, "ωB97M-V against r²SCAN": {"on_each_member's_sign": {"agree": 66, "disagree": 0}, "on_each_pair's_order": {"agree": 2076, "disagree": 4, "too_close_to_tell": 65}, "mean_difference": 0.0185, "mean_absolute_difference_as_percent_of_the_mean_size": 1.3, "mean_absolute_difference_in_changes_between_members_as_percent_of_their_mean_size": 5.4}, "MP2 against r²SCAN": {"on_each_member's_sign": {"agree": 66, "disagree": 0}, "on_each_pair's_order": {"agree": 2049, "disagree": 34, "too_close_to_tell": 62}, "mean_difference": 0.0018, "mean_absolute_difference_as_percent_of_the_mean_size": 1.2, "mean_absolute_difference_in_changes_between_members_as_percent_of_their_mean_size": 11.1}, "CCSD(T) against r²SCAN": {"on_each_member's_sign": {"agree": 66, "disagree": 0}, "on_each_pair's_order": {"agree": 2073, "disagree": 11, "too_close_to_tell": 61}, "mean_difference": 0.0236, "mean_absolute_difference_as_percent_of_the_mean_size": 1.6, "mean_absolute_difference_in_changes_between_members_as_percent_of_their_mean_size": 6.4}, "Hartree–Fock against r²SCAN": {"on_each_member's_sign": {"agree": 66, "disagree": 0}, "on_each_pair's_order": {"agree": 1958, "disagree": 108, "too_close_to_tell": 79}, "mean_difference": 0.105, "mean_absolute_difference_as_percent_of_the_mean_size": 7.1, "mean_absolute_difference_in_changes_between_members_as_percent_of_their_mean_size": 22.5}}}, {"quantity": "the closest approach at 100 eV, in Å", "methods_and_checks": [{"for": ["H", "He", "Li", "Be", "B", "C", "N", "F", "Ne", "Na", "Mg", "Al", "Si", "P", "S", "Cl", "Ar", "K", "Ca", "Sc", "Ti", "Cr", "Mn", "Fe", "Co", "Ni", "Cu", "Zn", "Ga", "As", "Se", "Br", "Kr", "Rb", "Sr", "Y", "Zr", "Nb", "Mo", "Ru", "Rh", "Pd", "Ag", "In", "Sn", "Sb", "Te", "I", "Xe", "Cs", "Ba", "La", "Lu", "Hf", "Ta", "W", "Re", "Os", "Ir", "Pt", "Au", "Hg", "Tl", "Pb", "Bi"], "about": "All-electron calculations in PySCF, spin-unrestricted, with scalar relativity (spin-free X2C), Gaussian nuclei, density fitting and no spin–orbit coupling. The basis is Dyall's uncontracted all-electron triple-zeta one, to which we added even-tempered diffuse functions, and d and f functions in its gaps. It has no counterpoise correction. Of the functionals, r²SCAN is the main one, and only ωB97M-V has a term for dispersion. At each distance r²SCAN searched the spins and the numbers of filled σ, π, δ and φ orbitals, in the like double-zeta basis, with real orbitals and the symmetry C2v. It moved one electron at a time, tried the neighbouring distances' configurations and orbitals, and tried opposite spins on the two atoms. The other methods ranked up to twelve of its configurations within 2 eV of its lowest, in that basis. Its own lowest few and each of theirs were then run in the triple-zeta basis, where each method gives its lowest. They all start from r²SCAN's orbitals, so they can miss a state that it puts higher or lacks, as where Hartree–Fock would part the two spins further, or slide into another of the same symmetry. No solution's stability was tested, so one may be a saddle point, and too high. For each free atom, up to eight within 2 eV were run in every method. A d-block atom was also run from every high-spin filling of its s and d orbitals, and of their hybrids. Under about 100 eV, Hartree–Fock then made a like search of its own for the pair, and gives the lower of its two results. MP2 and CCSD(T) weren't run on that search's states. The turning point of a head-on collision with that energy in the centre-of-mass frame, by interpolating each method's energies. MP2 and CCSD(T) freeze the inner shells of heavy pairs. Hartree–Fock has no correlation, so it's also tallied apart. Pairs of noble gases missed our check against 26 curves of 14 pairs, which were fitted to the scattering of fast beams between 1954 and 1974, and mostly come from one review (Leonas, Sov. Phys. Usp. 15, 266 (1973)). At the middles of those curves, from 0.4 to 78 eV, r²SCAN's closest approach is off by a mean 5.4% (the mark was 5%, the signed mean is +3.7% and the worst 13%), CCSD(T)'s by 5.4% and the ZBL formula's by 9.7%. In its changes between pairs, of a mean 0.61 Å, r²SCAN is off by 21% (the mark was a third), with the right sign in 219 of the 222 over 0.1 Å. Other pairs are unchecked."}, {"for": ["Tc"], "about": "All-electron calculations in PySCF, spin-unrestricted, with scalar relativity (spin-free X2C), Gaussian nuclei, density fitting and no spin–orbit coupling. The basis is Dyall's uncontracted all-electron triple-zeta one, to which we added even-tempered diffuse functions, and d and f functions in its gaps. It has no counterpoise correction. Of the functionals, r²SCAN is the main one, and only ωB97M-V has a term for dispersion. At each distance r²SCAN searched the spins and the numbers of filled σ, π, δ and φ orbitals, in the like double-zeta basis, with real orbitals and the symmetry C2v. It moved one electron at a time, tried the neighbouring distances' configurations and orbitals, and tried opposite spins on the two atoms. The other methods ranked up to twelve of its configurations within 2 eV of its lowest, in that basis. Its own lowest few and each of theirs were then run in the triple-zeta basis, where each method gives its lowest. They all start from r²SCAN's orbitals, so they can miss a state that it puts higher or lacks, as where Hartree–Fock would part the two spins further, or slide into another of the same symmetry. No solution's stability was tested, so one may be a saddle point, and too high. For each free atom, up to eight within 2 eV were run in every method. A d-block atom was also run from every high-spin filling of its s and d orbitals, and of their hybrids. Under about 100 eV, Hartree–Fock then made a like search of its own for the pair, and gives the lower of its two results. MP2 and CCSD(T) weren't run on that search's states. Since r²SCAN doesn't keep Tc's d⁵s², every method, with MP2 and CCSD(T), was also run under about 15 eV from the free atoms' Hartree–Fock orbitals, with Tc in that state and any spins opposed, and gives its lowest result. The turning point of a head-on collision with that energy in the centre-of-mass frame, by interpolating each method's energies. MP2 and CCSD(T) freeze the inner shells of heavy pairs. Hartree–Fock has no correlation, so it's also tallied apart. Pairs of noble gases missed our check against 26 curves of 14 pairs, which were fitted to the scattering of fast beams between 1954 and 1974, and mostly come from one review (Leonas, Sov. Phys. Usp. 15, 266 (1973)). At the middles of those curves, from 0.4 to 78 eV, r²SCAN's closest approach is off by a mean 5.4% (the mark was 5%, the signed mean is +3.7% and the worst 13%), CCSD(T)'s by 5.4% and the ZBL formula's by 9.7%. In its changes between pairs, of a mean 0.61 Å, r²SCAN is off by 21% (the mark was a third), with the right sign in 219 of the 222 over 0.1 Å. Other pairs are unchecked."}], "members": [{"member": "H", "r²SCAN": 0.441, "LDA": 0.439, "PBE0": 0.44, "ωB97M-V": 0.44, "Hartree–Fock": 0.442, "MP2": 0.44, "CCSD(T)": 0.44}, {"member": "He", "r²SCAN": 0.551, "LDA": 0.549, "PBE0": 0.551, "ωB97M-V": 0.552, "Hartree–Fock": 0.555, "MP2": 0.553, "CCSD(T)": 0.553}, {"member": "Li", "r²SCAN": 0.634, "LDA": 0.629, "PBE0": 0.634, "ωB97M-V": 0.634, "Hartree–Fock": 0.641, "MP2": 0.635, "CCSD(T)": 0.635}, {"member": "Be", "r²SCAN": 0.69, "LDA": 0.684, "PBE0": 0.69, "ωB97M-V": 0.691, "Hartree–Fock": 0.698, "MP2": 0.692, "CCSD(T)": 0.693}, {"member": "B", "r²SCAN": 0.706, "LDA": 0.701, "PBE0": 0.706, "ωB97M-V": 0.707, "Hartree–Fock": 0.715, "MP2": 0.708, "CCSD(T)": 0.709}, {"member": "C", "r²SCAN": 0.717, "LDA": 0.712, "PBE0": 0.717, "ωB97M-V": 0.717, "Hartree–Fock": 0.723, "MP2": 0.718, "CCSD(T)": 0.719}, {"member": "N", "r²SCAN": 0.728, "LDA": 0.724, "PBE0": 0.728, "ωB97M-V": 0.729, "Hartree–Fock": 0.735, "MP2": 0.73, "CCSD(T)": 0.731}, {"member": "F", "r²SCAN": 0.759, "LDA": 0.754, "PBE0": 0.759, "ωB97M-V": 0.76, "Hartree–Fock": 0.765, "MP2": 0.76, "CCSD(T)": 0.761}, {"member": "Ne", "r²SCAN": 0.811, "LDA": 0.805, "PBE0": 0.811, "ωB97M-V": 0.813, "Hartree–Fock": 0.816, "MP2": 0.813, "CCSD(T)": 0.813}, {"member": "Na", "r²SCAN": 0.86, "LDA": 0.853, "PBE0": 0.86, "ωB97M-V": 0.861, "Hartree–Fock": 0.869, "MP2": 0.862, "CCSD(T)": 0.862}, {"member": "Mg", "r²SCAN": 0.907, "LDA": 0.9, "PBE0": 0.908, "ωB97M-V": 0.909, "Hartree–Fock": 0.916, "MP2": 0.91, "CCSD(T)": 0.91}, {"member": "Al", "r²SCAN": 0.928, "LDA": 0.923, "PBE0": 0.929, "ωB97M-V": 0.932, "Hartree–Fock": 0.939, "MP2": 0.932, "CCSD(T)": 0.933}, {"member": "Si", "r²SCAN": 0.936, "LDA": 0.93, "PBE0": 0.937, "ωB97M-V": 0.938, "Hartree–Fock": 0.947, "MP2": 0.938, "CCSD(T)": 0.939}, {"member": "P", "r²SCAN": 0.938, "LDA": 0.931, "PBE0": 0.938, "ωB97M-V": 0.94, "Hartree–Fock": 0.952, "MP2": 0.939, "CCSD(T)": 0.941}, {"member": "S", "r²SCAN": 0.938, "LDA": 0.931, "PBE0": 0.938, "ωB97M-V": 0.941, "Hartree–Fock": 0.951, "MP2": 0.938, "CCSD(T)": 0.941}, {"member": "Cl", "r²SCAN": 0.944, "LDA": 0.937, "PBE0": 0.945, "ωB97M-V": 0.947, "Hartree–Fock": 0.957, "MP2": 0.945, "CCSD(T)": 0.948}, {"member": "Ar", "r²SCAN": 0.963, "LDA": 0.955, "PBE0": 0.964, "ωB97M-V": 0.967, "Hartree–Fock": 0.978, "MP2": 0.964, "CCSD(T)": 0.968}, {"member": "K", "r²SCAN": 0.965, "LDA": 0.955, "PBE0": 0.966, "ωB97M-V": 0.969, "Hartree–Fock": 0.985, "MP2": 0.966, "CCSD(T)": 0.971}, {"member": "Ca", "r²SCAN": 0.956, "LDA": 0.948, "PBE0": 0.958, "ωB97M-V": 0.962, "Hartree–Fock": 0.979, "MP2": 0.96, "CCSD(T)": 0.965}, {"member": "Sc", "r²SCAN": 0.939, "LDA": 0.93, "PBE0": 0.94, "ωB97M-V": 0.943, "Hartree–Fock": 0.96, "MP2": 0.941, "CCSD(T)": 0.946}, {"member": "Ti", "r²SCAN": 0.924, "LDA": 0.915, "PBE0": 0.925, "ωB97M-V": 0.927, "Hartree–Fock": 0.944, "MP2": 0.923, "CCSD(T)": 0.93}, {"member": "Cr", "r²SCAN": 0.901, "LDA": 0.893, "PBE0": 0.901, "ωB97M-V": 0.902, "Hartree–Fock": 0.919, "MP2": 0.897, "CCSD(T)": 0.904}, {"member": "Mn", "r²SCAN": 0.886, "LDA": 0.878, "PBE0": 0.887, "ωB97M-V": 0.889, "Hartree–Fock": 0.909, "MP2": 0.882, "CCSD(T)": 0.891}, {"member": "Fe", "r²SCAN": 0.879, "LDA": 0.872, "PBE0": 0.88, "ωB97M-V": 0.883, "Hartree–Fock": 0.897, "MP2": 0.876, "CCSD(T)": 0.883}, {"member": "Co", "r²SCAN": 0.883, "LDA": 0.876, "PBE0": 0.884, "ωB97M-V": 0.886, "Hartree–Fock": 0.898, "MP2": 0.879, "CCSD(T)": 0.885}, {"member": "Ni", "r²SCAN": 0.899, "LDA": 0.894, "PBE0": 0.9, "ωB97M-V": 0.902, "Hartree–Fock": 0.912, "MP2": 0.898, "CCSD(T)": 0.902}, {"member": "Cu", "r²SCAN": 0.928, "LDA": 0.925, "PBE0": 0.93, "ωB97M-V": 0.932, "Hartree–Fock": 0.937, "MP2": 0.93, "CCSD(T)": 0.932}, {"member": "Zn", "r²SCAN": 0.964, "LDA": 0.961, "PBE0": 0.966, "ωB97M-V": 0.968, "Hartree–Fock": 0.975, "MP2": 0.967, "CCSD(T)": 0.969}, {"member": "Ga", "r²SCAN": 0.99, "LDA": 0.985, "PBE0": 0.992, "ωB97M-V": 0.994, "Hartree–Fock": 1.003, "MP2": 0.993, "CCSD(T)": 0.996}, {"member": "As", "r²SCAN": 1.021, "LDA": 1.015, "PBE0": 1.023, "ωB97M-V": 1.025, "Hartree–Fock": 1.037, "MP2": 1.024, "CCSD(T)": 1.026}, {"member": "Se", "r²SCAN": 1.032, "LDA": 1.026, "PBE0": 1.034, "ωB97M-V": 1.036, "Hartree–Fock": 1.047, "MP2": 1.034, "CCSD(T)": 1.037}, {"member": "Br", "r²SCAN": 1.05, "LDA": 1.042, "PBE0": 1.051, "ωB97M-V": 1.053, "Hartree–Fock": 1.063, "MP2": 1.051, "CCSD(T)": 1.054}, {"member": "Kr", "r²SCAN": 1.076, "LDA": 1.068, "PBE0": 1.077, "ωB97M-V": 1.08, "Hartree–Fock": 1.09, "MP2": 1.078, "CCSD(T)": 1.081}, {"member": "Rb", "r²SCAN": 1.08, "LDA": 1.072, "PBE0": 1.081, "ωB97M-V": 1.084, "Hartree–Fock": 1.096, "MP2": 1.083, "CCSD(T)": 1.086}, {"member": "Sr", "r²SCAN": 1.074, "LDA": 1.068, "PBE0": 1.076, "ωB97M-V": 1.079, "Hartree–Fock": 1.091, "MP2": 1.078, "CCSD(T)": 1.082}, {"member": "Y", "r²SCAN": 1.06, "LDA": 1.053, "PBE0": 1.061, "ωB97M-V": 1.064, "Hartree–Fock": 1.077, "MP2": 1.062, "CCSD(T)": 1.066}, {"member": "Zr", "r²SCAN": 1.046, "LDA": 1.038, "PBE0": 1.046, "ωB97M-V": 1.049, "Hartree–Fock": 1.063, "MP2": 1.046, "CCSD(T)": 1.051}, {"member": "Nb", "r²SCAN": 1.033, "LDA": 1.025, "PBE0": 1.033, "ωB97M-V": 1.035, "Hartree–Fock": 1.051, "MP2": 1.031, "CCSD(T)": 1.036}, {"member": "Mo", "r²SCAN": 1.022, "LDA": 1.014, "PBE0": 1.022, "ωB97M-V": 1.023, "Hartree–Fock": 1.04, "MP2": 1.019, "CCSD(T)": 1.025}, {"member": "Tc", "r²SCAN": 1.006, "LDA": 0.998, "PBE0": 1.006, "ωB97M-V": 1.008, "Hartree–Fock": 1.024, "MP2": 1.003, "CCSD(T)": 1.009}, {"member": "Ru", "r²SCAN": 1.001, "LDA": 0.995, "PBE0": 1.002, "ωB97M-V": 1.003, "Hartree–Fock": 1.015, "MP2": 0.999, "CCSD(T)": 1.004}, {"member": "Rh", "r²SCAN": 1.005, "LDA": 0.999, "PBE0": 1.006, "ωB97M-V": 1.007, "Hartree–Fock": 1.017, "MP2": 1.003, "CCSD(T)": 1.007}, {"member": "Pd", "r²SCAN": 1.022, "LDA": 1.017, "PBE0": 1.023, "ωB97M-V": 1.025, "Hartree–Fock": 1.031, "MP2": 1.022, "CCSD(T)": 1.025}, {"member": "Ag", "r²SCAN": 1.049, "LDA": 1.043, "PBE0": 1.05, "ωB97M-V": 1.052, "Hartree–Fock": 1.059, "MP2": 1.049, "CCSD(T)": 1.052}, {"member": "In", "r²SCAN": 1.101, "LDA": 1.095, "PBE0": 1.102, "ωB97M-V": 1.105, "Hartree–Fock": 1.114, "MP2": 1.103, "CCSD(T)": 1.106}, {"member": "Sn", "r²SCAN": 1.12, "LDA": 1.113, "PBE0": 1.121, "ωB97M-V": 1.123, "Hartree–Fock": 1.135, "MP2": 1.122, "CCSD(T)": 1.124}, {"member": "Sb", "r²SCAN": 1.134, "LDA": 1.125, "PBE0": 1.134, "ωB97M-V": 1.137, "Hartree–Fock": 1.151, "MP2": 1.136, "CCSD(T)": 1.139}, {"member": "Te", "r²SCAN": 1.144, "LDA": 1.136, "PBE0": 1.145, "ωB97M-V": 1.148, "Hartree–Fock": 1.16, "MP2": 1.146, "CCSD(T)": 1.149}, {"member": "I", "r²SCAN": 1.156, "LDA": 1.149, "PBE0": 1.157, "ωB97M-V": 1.16, "Hartree–Fock": 1.172, "MP2": 1.159, "CCSD(T)": 1.162}, {"member": "Xe", "r²SCAN": 1.172, "LDA": 1.164, "PBE0": 1.174, "ωB97M-V": 1.177, "Hartree–Fock": 1.189, "MP2": 1.176, "CCSD(T)": 1.179}, {"member": "Cs", "r²SCAN": 1.166, "LDA": 1.158, "PBE0": 1.167, "ωB97M-V": 1.17, "Hartree–Fock": 1.187, "MP2": 1.171, "CCSD(T)": 1.174}, {"member": "Ba", "r²SCAN": 1.149, "LDA": 1.141, "PBE0": 1.152, "ωB97M-V": 1.156, "Hartree–Fock": 1.174, "MP2": 1.157, "CCSD(T)": 1.16}, {"member": "La", "r²SCAN": 1.123, "LDA": 1.113, "PBE0": 1.125, "ωB97M-V": 1.128, "Hartree–Fock": 1.152, "MP2": 1.129, "CCSD(T)": 1.135}, {"member": "Lu", "r²SCAN": 1.061, "LDA": 1.055, "PBE0": 1.064, "ωB97M-V": 1.067, "Hartree–Fock": 1.082, "MP2": 1.054, "CCSD(T)": 1.066}, {"member": "Hf", "r²SCAN": 1.063, "LDA": 1.056, "PBE0": 1.065, "ωB97M-V": 1.068, "Hartree–Fock": 1.083}, {"member": "Ta", "r²SCAN": 1.06, "LDA": 1.053, "PBE0": 1.062, "ωB97M-V": 1.065, "Hartree–Fock": 1.08, "MP2": 1.056, "CCSD(T)": 1.064}, {"member": "W", "r²SCAN": 1.058, "LDA": 1.05, "PBE0": 1.059, "ωB97M-V": 1.061, "Hartree–Fock": 1.078, "MP2": 1.053, "CCSD(T)": 1.06}, {"member": "Re", "r²SCAN": 1.052, "LDA": 1.045, "PBE0": 1.053, "ωB97M-V": 1.055, "Hartree–Fock": 1.071, "MP2": 1.047, "CCSD(T)": 1.055}, {"member": "Os", "r²SCAN": 1.05, "LDA": 1.043, "PBE0": 1.051, "ωB97M-V": 1.053, "Hartree–Fock": 1.065, "MP2": 1.046, "CCSD(T)": 1.052}, {"member": "Ir", "r²SCAN": 1.055, "LDA": 1.048, "PBE0": 1.056, "ωB97M-V": 1.057, "Hartree–Fock": 1.068, "MP2": 1.055, "CCSD(T)": 1.059}, {"member": "Pt", "r²SCAN": 1.069, "LDA": 1.064, "PBE0": 1.07, "ωB97M-V": 1.072, "Hartree–Fock": 1.081, "MP2": 1.07, "CCSD(T)": 1.074}, {"member": "Au", "r²SCAN": 1.094, "LDA": 1.088, "PBE0": 1.095, "ωB97M-V": 1.097, "Hartree–Fock": 1.104, "MP2": 1.095, "CCSD(T)": 1.098}, {"member": "Hg", "r²SCAN": 1.126, "LDA": 1.12, "PBE0": 1.126, "ωB97M-V": 1.129, "Hartree–Fock": 1.136, "MP2": 1.129, "CCSD(T)": 1.132}, {"member": "Tl", "r²SCAN": 1.147, "LDA": 1.14, "PBE0": 1.147, "ωB97M-V": 1.149, "Hartree–Fock": 1.159, "MP2": 1.15, "CCSD(T)": 1.153}, {"member": "Pb", "r²SCAN": 1.165, "LDA": 1.157, "PBE0": 1.165, "ωB97M-V": 1.167, "Hartree–Fock": 1.18, "MP2": 1.166, "CCSD(T)": 1.169}, {"member": "Bi", "r²SCAN": 1.181, "LDA": 1.171, "PBE0": 1.18, "ωB97M-V": 1.182, "Hartree–Fock": 1.197, "MP2": 1.182, "CCSD(T)": 1.185}], "agreement": {"margin": 0.005, "all methods but Hartree–Fock": {"on_each_member's_sign": {"agree": 66, "disagree": 0}, "on_each_pair's_order": {"agree": 2065, "disagree": 0, "too_close_to_tell": 80}}, "all methods": {"on_each_member's_sign": {"agree": 66, "disagree": 0}, "on_each_pair's_order": {"agree": 2056, "disagree": 3, "too_close_to_tell": 86}}, "LDA against r²SCAN": {"on_each_member's_sign": {"agree": 66, "disagree": 0}, "on_each_pair's_order": {"agree": 2081, "disagree": 0, "too_close_to_tell": 64}, "mean_difference": -0.0067, "mean_absolute_difference_as_percent_of_the_mean_size": 0.7, "mean_absolute_difference_in_changes_between_members_as_percent_of_their_mean_size": 1.1}, "PBE0 against r²SCAN": {"on_each_member's_sign": {"agree": 66, "disagree": 0}, "on_each_pair's_order": {"agree": 2084, "disagree": 0, "too_close_to_tell": 61}, "mean_difference": 0.000864, "mean_absolute_difference_as_percent_of_the_mean_size": 0.1, "mean_absolute_difference_in_changes_between_members_as_percent_of_their_mean_size": 0.5}, "ωB97M-V against r²SCAN": {"on_each_member's_sign": {"agree": 66, "disagree": 0}, "on_each_pair's_order": {"agree": 2081, "disagree": 0, "too_close_to_tell": 64}, "mean_difference": 0.00297, "mean_absolute_difference_as_percent_of_the_mean_size": 0.3, "mean_absolute_difference_in_changes_between_members_as_percent_of_their_mean_size": 1.0}, "MP2 against r²SCAN": {"on_each_member's_sign": {"agree": 65, "disagree": 0}, "on_each_pair's_order": {"agree": 2016, "disagree": 0, "too_close_to_tell": 64}, "mean_difference": 0.000738, "mean_absolute_difference_as_percent_of_the_mean_size": 0.2, "mean_absolute_difference_in_changes_between_members_as_percent_of_their_mean_size": 1.9}, "CCSD(T) against r²SCAN": {"on_each_member's_sign": {"agree": 65, "disagree": 0}, "on_each_pair's_order": {"agree": 2019, "disagree": 0, "too_close_to_tell": 61}, "mean_difference": 0.00432, "mean_absolute_difference_as_percent_of_the_mean_size": 0.4, "mean_absolute_difference_in_changes_between_members_as_percent_of_their_mean_size": 1.4}, "Hartree–Fock against r²SCAN": {"on_each_member's_sign": {"agree": 66, "disagree": 0}, "on_each_pair's_order": {"agree": 2070, "disagree": 0, "too_close_to_tell": 75}, "mean_difference": 0.0144, "mean_absolute_difference_as_percent_of_the_mean_size": 1.5, "mean_absolute_difference_in_changes_between_members_as_percent_of_their_mean_size": 3.7}}}, {"quantity": "the closest approach at 100 eV less the ZBL formula's, in % of that", "methods_and_checks": [{"for": ["H", "He", "Li", "Be", "B", "C", "N", "F", "Ne", "Na", "Mg", "Al", "Si", "P", "S", "Cl", "Ar", "K", "Ca", "Sc", "Ti", "Cr", "Mn", "Fe", "Co", "Ni", "Cu", "Zn", "Ga", "As", "Se", "Br", "Kr", "Rb", "Sr", "Y", "Zr", "Nb", "Mo", "Ru", "Rh", "Pd", "Ag", "In", "Sn", "Sb", "Te", "I", "Xe", "Cs", "Ba", "La", "Lu", "Hf", "Ta", "W", "Re", "Os", "Ir", "Pt", "Au", "Hg", "Tl", "Pb", "Bi"], "about": "All-electron calculations in PySCF, spin-unrestricted, with scalar relativity (spin-free X2C), Gaussian nuclei, density fitting and no spin–orbit coupling. The basis is Dyall's uncontracted all-electron triple-zeta one, to which we added even-tempered diffuse functions, and d and f functions in its gaps. It has no counterpoise correction. Of the functionals, r²SCAN is the main one, and only ωB97M-V has a term for dispersion. At each distance r²SCAN searched the spins and the numbers of filled σ, π, δ and φ orbitals, in the like double-zeta basis, with real orbitals and the symmetry C2v. It moved one electron at a time, tried the neighbouring distances' configurations and orbitals, and tried opposite spins on the two atoms. The other methods ranked up to twelve of its configurations within 2 eV of its lowest, in that basis. Its own lowest few and each of theirs were then run in the triple-zeta basis, where each method gives its lowest. They all start from r²SCAN's orbitals, so they can miss a state that it puts higher or lacks, as where Hartree–Fock would part the two spins further, or slide into another of the same symmetry. No solution's stability was tested, so one may be a saddle point, and too high. For each free atom, up to eight within 2 eV were run in every method. A d-block atom was also run from every high-spin filling of its s and d orbitals, and of their hybrids. Under about 100 eV, Hartree–Fock then made a like search of its own for the pair, and gives the lower of its two results. MP2 and CCSD(T) weren't run on that search's states. The turning point of a head-on collision with that energy in the centre-of-mass frame, by interpolating each method's energies. MP2 and CCSD(T) freeze the inner shells of heavy pairs. Hartree–Fock has no correlation, so it's also tallied apart. Pairs of noble gases missed our check against 26 curves of 14 pairs, which were fitted to the scattering of fast beams between 1954 and 1974, and mostly come from one review (Leonas, Sov. Phys. Usp. 15, 266 (1973)). At the middles of those curves, from 0.4 to 78 eV, r²SCAN's closest approach is off by a mean 5.4% (the mark was 5%, the signed mean is +3.7% and the worst 13%), CCSD(T)'s by 5.4% and the ZBL formula's by 9.7%. In its changes between pairs, of a mean 0.61 Å, r²SCAN is off by 21% (the mark was a third), with the right sign in 219 of the 222 over 0.1 Å. Other pairs are unchecked."}, {"for": ["Tc"], "about": "All-electron calculations in PySCF, spin-unrestricted, with scalar relativity (spin-free X2C), Gaussian nuclei, density fitting and no spin–orbit coupling. The basis is Dyall's uncontracted all-electron triple-zeta one, to which we added even-tempered diffuse functions, and d and f functions in its gaps. It has no counterpoise correction. Of the functionals, r²SCAN is the main one, and only ωB97M-V has a term for dispersion. At each distance r²SCAN searched the spins and the numbers of filled σ, π, δ and φ orbitals, in the like double-zeta basis, with real orbitals and the symmetry C2v. It moved one electron at a time, tried the neighbouring distances' configurations and orbitals, and tried opposite spins on the two atoms. The other methods ranked up to twelve of its configurations within 2 eV of its lowest, in that basis. Its own lowest few and each of theirs were then run in the triple-zeta basis, where each method gives its lowest. They all start from r²SCAN's orbitals, so they can miss a state that it puts higher or lacks, as where Hartree–Fock would part the two spins further, or slide into another of the same symmetry. No solution's stability was tested, so one may be a saddle point, and too high. For each free atom, up to eight within 2 eV were run in every method. A d-block atom was also run from every high-spin filling of its s and d orbitals, and of their hybrids. Under about 100 eV, Hartree–Fock then made a like search of its own for the pair, and gives the lower of its two results. MP2 and CCSD(T) weren't run on that search's states. Since r²SCAN doesn't keep Tc's d⁵s², every method, with MP2 and CCSD(T), was also run under about 15 eV from the free atoms' Hartree–Fock orbitals, with Tc in that state and any spins opposed, and gives its lowest result. The turning point of a head-on collision with that energy in the centre-of-mass frame, by interpolating each method's energies. MP2 and CCSD(T) freeze the inner shells of heavy pairs. Hartree–Fock has no correlation, so it's also tallied apart. Pairs of noble gases missed our check against 26 curves of 14 pairs, which were fitted to the scattering of fast beams between 1954 and 1974, and mostly come from one review (Leonas, Sov. Phys. Usp. 15, 266 (1973)). At the middles of those curves, from 0.4 to 78 eV, r²SCAN's closest approach is off by a mean 5.4% (the mark was 5%, the signed mean is +3.7% and the worst 13%), CCSD(T)'s by 5.4% and the ZBL formula's by 9.7%. In its changes between pairs, of a mean 0.61 Å, r²SCAN is off by 21% (the mark was a third), with the right sign in 219 of the 222 over 0.1 Å. Other pairs are unchecked."}], "members": [{"member": "H", "r²SCAN": 1.5, "LDA": 1.2, "PBE0": 1.4, "ωB97M-V": 1.3, "Hartree–Fock": 1.8, "MP2": 1.4, "CCSD(T)": 1.3}, {"member": "He", "r²SCAN": 0.5, "LDA": 0.0, "PBE0": 0.5, "ωB97M-V": 0.7, "Hartree–Fock": 1.2, "MP2": 0.7, "CCSD(T)": 0.8}, {"member": "Li", "r²SCAN": 2.3, "LDA": 1.5, "PBE0": 2.3, "ωB97M-V": 2.4, "Hartree–Fock": 3.4, "MP2": 2.5, "CCSD(T)": 2.5}, {"member": "Be", "r²SCAN": 2.8, "LDA": 2.0, "PBE0": 2.8, "ωB97M-V": 3.0, "Hartree–Fock": 4.1, "MP2": 3.1, "CCSD(T)": 3.3}, {"member": "B", "r²SCAN": -0.7, "LDA": -1.5, "PBE0": -0.7, "ωB97M-V": -0.6, "Hartree–Fock": 0.5, "MP2": -0.5, "CCSD(T)": -0.3}, {"member": "C", "r²SCAN": -3.8, "LDA": -4.4, "PBE0": -3.8, "ωB97M-V": -3.6, "Hartree–Fock": -2.9, "MP2": -3.6, "CCSD(T)": -3.5}, {"member": "N", "r²SCAN": -5.8, "LDA": -6.4, "PBE0": -5.8, "ωB97M-V": -5.6, "Hartree–Fock": -4.9, "MP2": -5.6, "CCSD(T)": -5.4}, {"member": "F", "r²SCAN": -7.3, "LDA": -7.9, "PBE0": -7.3, "ωB97M-V": -7.1, "Hartree–Fock": -6.5, "MP2": -7.2, "CCSD(T)": -7.0}, {"member": "Ne", "r²SCAN": -3.2, "LDA": -3.9, "PBE0": -3.2, "ωB97M-V": -3.0, "Hartree–Fock": -2.6, "MP2": -2.9, "CCSD(T)": -2.9}, {"member": "Na", "r²SCAN": 0.6, "LDA": -0.2, "PBE0": 0.6, "ωB97M-V": 0.7, "Hartree–Fock": 1.7, "MP2": 0.9, "CCSD(T)": 0.8}, {"member": "Mg", "r²SCAN": 4.2, "LDA": 3.4, "PBE0": 4.3, "ωB97M-V": 4.5, "Hartree–Fock": 5.3, "MP2": 4.6, "CCSD(T)": 4.6}, {"member": "Al", "r²SCAN": 4.9, "LDA": 4.3, "PBE0": 5.1, "ωB97M-V": 5.3, "Hartree–Fock": 6.1, "MP2": 5.3, "CCSD(T)": 5.4}, {"member": "Si", "r²SCAN": 4.3, "LDA": 3.6, "PBE0": 4.3, "ωB97M-V": 4.5, "Hartree–Fock": 5.5, "MP2": 4.4, "CCSD(T)": 4.6}, {"member": "P", "r²SCAN": 3.1, "LDA": 2.3, "PBE0": 3.1, "ωB97M-V": 3.3, "Hartree–Fock": 4.6, "MP2": 3.2, "CCSD(T)": 3.4}, {"member": "S", "r²SCAN": 1.8, "LDA": 1.1, "PBE0": 1.9, "ωB97M-V": 2.1, "Hartree–Fock": 3.2, "MP2": 1.8, "CCSD(T)": 2.2}, {"member": "Cl", "r²SCAN": 1.3, "LDA": 0.6, "PBE0": 1.4, "ωB97M-V": 1.7, "Hartree–Fock": 2.7, "MP2": 1.4, "CCSD(T)": 1.7}, {"member": "Ar", "r²SCAN": 2.3, "LDA": 1.4, "PBE0": 2.4, "ωB97M-V": 2.7, "Hartree–Fock": 3.9, "MP2": 2.4, "CCSD(T)": 2.8}, {"member": "K", "r²SCAN": 1.4, "LDA": 0.4, "PBE0": 1.5, "ωB97M-V": 1.8, "Hartree–Fock": 3.5, "MP2": 1.5, "CCSD(T)": 2.0}, {"member": "Ca", "r²SCAN": -0.4, "LDA": -1.3, "PBE0": -0.2, "ωB97M-V": 0.2, "Hartree–Fock": 1.9, "MP2": 0.0, "CCSD(T)": 0.5}, {"member": "Sc", "r²SCAN": -3.0, "LDA": -3.9, "PBE0": -2.9, "ωB97M-V": -2.6, "Hartree–Fock": -0.9, "MP2": -2.8, "CCSD(T)": -2.2}, {"member": "Ti", "r²SCAN": -5.3, "LDA": -6.3, "PBE0": -5.2, "ωB97M-V": -5.0, "Hartree–Fock": -3.2, "MP2": -5.5, "CCSD(T)": -4.7}, {"member": "Cr", "r²SCAN": -9.1, "LDA": -9.9, "PBE0": -9.0, "ωB97M-V": -8.9, "Hartree–Fock": -7.2, "MP2": -9.4, "CCSD(T)": -8.8}, {"member": "Mn", "r²SCAN": -11.2, "LDA": -12.0, "PBE0": -11.1, "ωB97M-V": -10.9, "Hartree–Fock": -8.9, "MP2": -11.5, "CCSD(T)": -10.7}, {"member": "Fe", "r²SCAN": -12.4, "LDA": -13.1, "PBE0": -12.3, "ωB97M-V": -12.1, "Hartree–Fock": -10.7, "MP2": -12.8, "CCSD(T)": -12.0}, {"member": "Co", "r²SCAN": -12.6, "LDA": -13.3, "PBE0": -12.5, "ωB97M-V": -12.3, "Hartree–Fock": -11.1, "MP2": -13.0, "CCSD(T)": -12.4}, {"member": "Ni", "r²SCAN": -11.5, "LDA": -12.0, "PBE0": -11.4, "ωB97M-V": -11.2, "Hartree–Fock": -10.2, "MP2": -11.6, "CCSD(T)": -11.3}, {"member": "Cu", "r²SCAN": -9.2, "LDA": -9.5, "PBE0": -9.0, "ωB97M-V": -8.8, "Hartree–Fock": -8.3, "MP2": -9.0, "CCSD(T)": -8.8}, {"member": "Zn", "r²SCAN": -6.2, "LDA": -6.5, "PBE0": -6.0, "ωB97M-V": -5.8, "Hartree–Fock": -5.2, "MP2": -5.9, "CCSD(T)": -5.7}, {"member": "Ga", "r²SCAN": -4.1, "LDA": -4.6, "PBE0": -3.9, "ωB97M-V": -3.7, "Hartree–Fock": -2.9, "MP2": -3.8, "CCSD(T)": -3.6}, {"member": "As", "r²SCAN": -2.1, "LDA": -2.7, "PBE0": -1.9, "ωB97M-V": -1.8, "Hartree–Fock": -0.5, "MP2": -1.9, "CCSD(T)": -1.6}, {"member": "Se", "r²SCAN": -1.5, "LDA": -2.1, "PBE0": -1.3, "ωB97M-V": -1.1, "Hartree–Fock": 0.0, "MP2": -1.3, "CCSD(T)": -1.0}, {"member": "Br", "r²SCAN": -0.3, "LDA": -0.9, "PBE0": -0.2, "ωB97M-V": 0.1, "Hartree–Fock": 1.0, "MP2": -0.1, "CCSD(T)": 0.2}, {"member": "Kr", "r²SCAN": 1.8, "LDA": 1.0, "PBE0": 1.9, "ωB97M-V": 2.2, "Hartree–Fock": 3.1, "MP2": 2.0, "CCSD(T)": 2.3}, {"member": "Rb", "r²SCAN": 1.8, "LDA": 1.1, "PBE0": 1.9, "ωB97M-V": 2.2, "Hartree–Fock": 3.3, "MP2": 2.1, "CCSD(T)": 2.3}, {"member": "Sr", "r²SCAN": 0.8, "LDA": 0.2, "PBE0": 1.0, "ωB97M-V": 1.3, "Hartree–Fock": 2.5, "MP2": 1.2, "CCSD(T)": 1.5}, {"member": "Y", "r²SCAN": -0.9, "LDA": -1.5, "PBE0": -0.8, "ωB97M-V": -0.5, "Hartree–Fock": 0.7, "MP2": -0.7, "CCSD(T)": -0.3}, {"member": "Zr", "r²SCAN": -2.6, "LDA": -3.3, "PBE0": -2.5, "ωB97M-V": -2.3, "Hartree–Fock": -1.0, "MP2": -2.6, "CCSD(T)": -2.1}, {"member": "Nb", "r²SCAN": -4.1, "LDA": -4.8, "PBE0": -4.1, "ωB97M-V": -3.9, "Hartree–Fock": -2.5, "MP2": -4.3, "CCSD(T)": -3.8}, {"member": "Mo", "r²SCAN": -5.5, "LDA": -6.2, "PBE0": -5.5, "ωB97M-V": -5.4, "Hartree–Fock": -3.8, "MP2": -5.7, "CCSD(T)": -5.2}, {"member": "Tc", "r²SCAN": -7.3, "LDA": -8.0, "PBE0": -7.2, "ωB97M-V": -7.1, "Hartree–Fock": -5.6, "MP2": -7.5, "CCSD(T)": -6.9}, {"member": "Ru", "r²SCAN": -8.0, "LDA": -8.6, "PBE0": -7.9, "ωB97M-V": -7.8, "Hartree–Fock": -6.7, "MP2": -8.1, "CCSD(T)": -7.7}, {"member": "Rh", "r²SCAN": -7.9, "LDA": -8.5, "PBE0": -7.9, "ωB97M-V": -7.8, "Hartree–Fock": -6.8, "MP2": -8.1, "CCSD(T)": -7.7}, {"member": "Pd", "r²SCAN": -6.7, "LDA": -7.1, "PBE0": -6.6, "ωB97M-V": -6.3, "Hartree–Fock": -5.8, "MP2": -6.6, "CCSD(T)": -6.4}, {"member": "Ag", "r²SCAN": -4.5, "LDA": -5.0, "PBE0": -4.4, "ωB97M-V": -4.2, "Hartree–Fock": -3.6, "MP2": -4.5, "CCSD(T)": -4.2}, {"member": "In", "r²SCAN": -0.3, "LDA": -0.9, "PBE0": -0.2, "ωB97M-V": 0.0, "Hartree–Fock": 0.9, "MP2": -0.1, "CCSD(T)": 0.1}, {"member": "Sn", "r²SCAN": 1.2, "LDA": 0.5, "PBE0": 1.2, "ωB97M-V": 1.4, "Hartree–Fock": 2.5, "MP2": 1.3, "CCSD(T)": 1.5}, {"member": "Sb", "r²SCAN": 2.2, "LDA": 1.4, "PBE0": 2.2, "ωB97M-V": 2.4, "Hartree–Fock": 3.7, "MP2": 2.3, "CCSD(T)": 2.5}, {"member": "Te", "r²SCAN": 2.8, "LDA": 2.0, "PBE0": 2.8, "ωB97M-V": 3.1, "Hartree–Fock": 4.2, "MP2": 2.9, "CCSD(T)": 3.2}, {"member": "I", "r²SCAN": 3.6, "LDA": 2.9, "PBE0": 3.7, "ωB97M-V": 4.0, "Hartree–Fock": 5.0, "MP2": 3.8, "CCSD(T)": 4.1}, {"member": "Xe", "r²SCAN": 4.8, "LDA": 4.1, "PBE0": 4.9, "ωB97M-V": 5.2, "Hartree–Fock": 6.3, "MP2": 5.1, "CCSD(T)": 5.4}, {"member": "Cs", "r²SCAN": 4.0, "LDA": 3.2, "PBE0": 4.1, "ωB97M-V": 4.3, "Hartree–Fock": 5.8, "MP2": 4.4, "CCSD(T)": 4.7}, {"member": "Ba", "r²SCAN": 2.2, "LDA": 1.5, "PBE0": 2.5, "ωB97M-V": 2.8, "Hartree–Fock": 4.5, "MP2": 2.9, "CCSD(T)": 3.2}, {"member": "La", "r²SCAN": -0.3, "LDA": -1.2, "PBE0": -0.1, "ωB97M-V": 0.1, "Hartree–Fock": 2.2, "MP2": 0.2, "CCSD(T)": 0.7}, {"member": "Lu", "r²SCAN": -8.4, "LDA": -8.9, "PBE0": -8.1, "ωB97M-V": -7.9, "Hartree–Fock": -6.5, "MP2": -9.0, "CCSD(T)": -8.0}, {"member": "Hf", "r²SCAN": -8.4, "LDA": -9.0, "PBE0": -8.2, "ωB97M-V": -7.9, "Hartree–Fock": -6.6}, {"member": "Ta", "r²SCAN": -8.7, "LDA": -9.3, "PBE0": -8.6, "ωB97M-V": -8.3, "Hartree–Fock": -7.0, "MP2": -9.1, "CCSD(T)": -8.4}, {"member": "W", "r²SCAN": -9.1, "LDA": -9.8, "PBE0": -9.0, "ωB97M-V": -8.9, "Hartree–Fock": -7.4, "MP2": -9.5, "CCSD(T)": -8.9}, {"member": "Re", "r²SCAN": -9.8, "LDA": -10.4, "PBE0": -9.7, "ωB97M-V": -9.5, "Hartree–Fock": -8.1, "MP2": -10.2, "CCSD(T)": -9.5}, {"member": "Os", "r²SCAN": -10.1, "LDA": -10.6, "PBE0": -10.0, "ωB97M-V": -9.8, "Hartree–Fock": -8.8, "MP2": -10.4, "CCSD(T)": -9.9}, {"member": "Ir", "r²SCAN": -9.8, "LDA": -10.4, "PBE0": -9.7, "ωB97M-V": -9.6, "Hartree–Fock": -8.7, "MP2": -9.8, "CCSD(T)": -9.4}, {"member": "Pt", "r²SCAN": -8.7, "LDA": -9.2, "PBE0": -8.6, "ωB97M-V": -8.5, "Hartree–Fock": -7.7, "MP2": -8.6, "CCSD(T)": -8.3}, {"member": "Au", "r²SCAN": -6.8, "LDA": -7.2, "PBE0": -6.7, "ωB97M-V": -6.5, "Hartree–Fock": -5.8, "MP2": -6.6, "CCSD(T)": -6.3}, {"member": "Hg", "r²SCAN": -4.2, "LDA": -4.7, "PBE0": -4.1, "ωB97M-V": -3.9, "Hartree–Fock": -3.3, "MP2": -3.9, "CCSD(T)": -3.7}, {"member": "Tl", "r²SCAN": -2.5, "LDA": -3.1, "PBE0": -2.5, "ωB97M-V": -2.3, "Hartree–Fock": -1.5, "MP2": -2.2, "CCSD(T)": -2.0}, {"member": "Pb", "r²SCAN": -1.1, "LDA": -1.8, "PBE0": -1.1, "ωB97M-V": -0.9, "Hartree–Fock": 0.2, "MP2": -1.0, "CCSD(T)": -0.8}, {"member": "Bi", "r²SCAN": 0.1, "LDA": -0.7, "PBE0": 0.0, "ωB97M-V": 0.2, "Hartree–Fock": 1.5, "MP2": 0.2, "CCSD(T)": 0.4}], "agreement": {"margin": 0.5, "all methods but Hartree–Fock": {"on_each_member's_sign": {"agree": 54, "disagree": 1, "too_close_to_tell": 11}, "on_each_pair's_order": {"agree": 1969, "disagree": 1, "too_close_to_tell": 175}}, "all methods": {"on_each_member's_sign": {"agree": 51, "disagree": 6, "too_close_to_tell": 9}, "on_each_pair's_order": {"agree": 1930, "disagree": 7, "too_close_to_tell": 208}}, "LDA against r²SCAN": {"on_each_member's_sign": {"agree": 56, "disagree": 0, "too_close_to_tell": 10}, "on_each_pair's_order": {"agree": 1999, "disagree": 0, "too_close_to_tell": 146}, "mean_difference": -0.664, "mean_absolute_difference_as_percent_of_the_mean_size": 14.5, "mean_absolute_difference_in_changes_between_members_as_percent_of_their_mean_size": 2.9}, "PBE0 against r²SCAN": {"on_each_member's_sign": {"agree": 60, "disagree": 0, "too_close_to_tell": 6}, "on_each_pair's_order": {"agree": 2014, "disagree": 0, "too_close_to_tell": 131}, "mean_difference": 0.0864, "mean_absolute_difference_as_percent_of_the_mean_size": 2.0, "mean_absolute_difference_in_changes_between_members_as_percent_of_their_mean_size": 1.5}, "ωB97M-V against r²SCAN": {"on_each_member's_sign": {"agree": 59, "disagree": 0, "too_close_to_tell": 7}, "on_each_pair's_order": {"agree": 2006, "disagree": 0, "too_close_to_tell": 139}, "mean_difference": 0.291, "mean_absolute_difference_as_percent_of_the_mean_size": 6.5, "mean_absolute_difference_in_changes_between_members_as_percent_of_their_mean_size": 2.5}, "MP2 against r²SCAN": {"on_each_member's_sign": {"agree": 58, "disagree": 0, "too_close_to_tell": 7}, "on_each_pair's_order": {"agree": 1939, "disagree": 0, "too_close_to_tell": 141}, "mean_difference": 0.0831, "mean_absolute_difference_as_percent_of_the_mean_size": 5.1, "mean_absolute_difference_in_changes_between_members_as_percent_of_their_mean_size": 5.0}, "CCSD(T) against r²SCAN": {"on_each_member's_sign": {"agree": 57, "disagree": 0, "too_close_to_tell": 8}, "on_each_pair's_order": {"agree": 1939, "disagree": 0, "too_close_to_tell": 141}, "mean_difference": 0.42, "mean_absolute_difference_as_percent_of_the_mean_size": 9.4, "mean_absolute_difference_in_changes_between_members_as_percent_of_their_mean_size": 3.5}, "Hartree–Fock against r²SCAN": {"on_each_member's_sign": {"agree": 55, "disagree": 1, "too_close_to_tell": 10}, "on_each_pair's_order": {"agree": 1960, "disagree": 3, "too_close_to_tell": 182}, "mean_difference": 1.4, "mean_absolute_difference_as_percent_of_the_mean_size": 30.7, "mean_absolute_difference_in_changes_between_members_as_percent_of_their_mean_size": 8.5}}}, {"quantity": "the closest approach at 1000 eV, in Å", "methods_and_checks": [{"for": ["H", "He", "Li", "Be", "B", "C", "N", "F", "Ne", "Na", "Mg", "Al", "Si", "P", "S", "Cl", "Ar", "K", "Ca", "Sc", "Ti", "Cr", "Mn", "Fe", "Co", "Ni", "Cu", "Zn", "Ga", "As", "Se", "Br", "Kr", "Rb", "Sr", "Y", "Zr", "Nb", "Mo", "Ru", "Rh", "Pd", "Ag", "In", "Sn", "Sb", "Te", "I", "Xe", "Cs", "Ba", "La", "Lu", "Hf", "Ta", "W", "Re", "Os", "Ir", "Pt", "Au", "Hg", "Tl", "Pb", "Bi"], "about": "All-electron calculations in PySCF, spin-unrestricted, with scalar relativity (spin-free X2C), Gaussian nuclei, density fitting and no spin–orbit coupling. The basis is Dyall's uncontracted all-electron triple-zeta one, to which we added even-tempered diffuse functions, and d and f functions in its gaps. It has no counterpoise correction. Of the functionals, r²SCAN is the main one, and only ωB97M-V has a term for dispersion. At each distance r²SCAN searched the spins and the numbers of filled σ, π, δ and φ orbitals, in the like double-zeta basis, with real orbitals and the symmetry C2v. It moved one electron at a time, tried the neighbouring distances' configurations and orbitals, and tried opposite spins on the two atoms. The other methods ranked up to twelve of its configurations within 2 eV of its lowest, in that basis. Its own lowest few and each of theirs were then run in the triple-zeta basis, where each method gives its lowest. They all start from r²SCAN's orbitals, so they can miss a state that it puts higher or lacks, as where Hartree–Fock would part the two spins further, or slide into another of the same symmetry. No solution's stability was tested, so one may be a saddle point, and too high. For each free atom, up to eight within 2 eV were run in every method. A d-block atom was also run from every high-spin filling of its s and d orbitals, and of their hybrids. Under about 100 eV, Hartree–Fock then made a like search of its own for the pair, and gives the lower of its two results. MP2 and CCSD(T) weren't run on that search's states. The turning point of a head-on collision with that energy in the centre-of-mass frame, by interpolating each method's energies. MP2 and CCSD(T) freeze the inner shells of heavy pairs. Hartree–Fock has no correlation, so it's also tallied apart. Pairs of noble gases missed our check against 26 curves of 14 pairs, which were fitted to the scattering of fast beams between 1954 and 1974, and mostly come from one review (Leonas, Sov. Phys. Usp. 15, 266 (1973)). At the middles of those curves, from 0.4 to 78 eV, r²SCAN's closest approach is off by a mean 5.4% (the mark was 5%, the signed mean is +3.7% and the worst 13%), CCSD(T)'s by 5.4% and the ZBL formula's by 9.7%. In its changes between pairs, of a mean 0.61 Å, r²SCAN is off by 21% (the mark was a third), with the right sign in 219 of the 222 over 0.1 Å. Other pairs are unchecked."}, {"for": ["Tc"], "about": "All-electron calculations in PySCF, spin-unrestricted, with scalar relativity (spin-free X2C), Gaussian nuclei, density fitting and no spin–orbit coupling. The basis is Dyall's uncontracted all-electron triple-zeta one, to which we added even-tempered diffuse functions, and d and f functions in its gaps. It has no counterpoise correction. Of the functionals, r²SCAN is the main one, and only ωB97M-V has a term for dispersion. At each distance r²SCAN searched the spins and the numbers of filled σ, π, δ and φ orbitals, in the like double-zeta basis, with real orbitals and the symmetry C2v. It moved one electron at a time, tried the neighbouring distances' configurations and orbitals, and tried opposite spins on the two atoms. The other methods ranked up to twelve of its configurations within 2 eV of its lowest, in that basis. Its own lowest few and each of theirs were then run in the triple-zeta basis, where each method gives its lowest. They all start from r²SCAN's orbitals, so they can miss a state that it puts higher or lacks, as where Hartree–Fock would part the two spins further, or slide into another of the same symmetry. No solution's stability was tested, so one may be a saddle point, and too high. For each free atom, up to eight within 2 eV were run in every method. A d-block atom was also run from every high-spin filling of its s and d orbitals, and of their hybrids. Under about 100 eV, Hartree–Fock then made a like search of its own for the pair, and gives the lower of its two results. MP2 and CCSD(T) weren't run on that search's states. Since r²SCAN doesn't keep Tc's d⁵s², every method, with MP2 and CCSD(T), was also run under about 15 eV from the free atoms' Hartree–Fock orbitals, with Tc in that state and any spins opposed, and gives its lowest result. The turning point of a head-on collision with that energy in the centre-of-mass frame, by interpolating each method's energies. MP2 and CCSD(T) freeze the inner shells of heavy pairs. Hartree–Fock has no correlation, so it's also tallied apart. Pairs of noble gases missed our check against 26 curves of 14 pairs, which were fitted to the scattering of fast beams between 1954 and 1974, and mostly come from one review (Leonas, Sov. Phys. Usp. 15, 266 (1973)). At the middles of those curves, from 0.4 to 78 eV, r²SCAN's closest approach is off by a mean 5.4% (the mark was 5%, the signed mean is +3.7% and the worst 13%), CCSD(T)'s by 5.4% and the ZBL formula's by 9.7%. In its changes between pairs, of a mean 0.61 Å, r²SCAN is off by 21% (the mark was a third), with the right sign in 219 of the 222 over 0.1 Å. Other pairs are unchecked."}], "members": [{"member": "H", "r²SCAN": 0.138, "LDA": 0.138, "PBE0": 0.138, "ωB97M-V": 0.138, "Hartree–Fock": 0.138, "MP2": 0.138, "CCSD(T)": 0.138}, {"member": "He", "r²SCAN": 0.206, "LDA": 0.206, "PBE0": 0.206, "ωB97M-V": 0.206, "Hartree–Fock": 0.207, "MP2": 0.206, "CCSD(T)": 0.206}, {"member": "Li", "r²SCAN": 0.251, "LDA": 0.251, "PBE0": 0.251, "ωB97M-V": 0.251, "Hartree–Fock": 0.252, "MP2": 0.251, "CCSD(T)": 0.251}, {"member": "Be", "r²SCAN": 0.281, "LDA": 0.281, "PBE0": 0.281, "ωB97M-V": 0.282, "Hartree–Fock": 0.282, "MP2": 0.282, "CCSD(T)": 0.282}, {"member": "B", "r²SCAN": 0.304, "LDA": 0.304, "PBE0": 0.304, "ωB97M-V": 0.304, "Hartree–Fock": 0.305, "MP2": 0.304, "CCSD(T)": 0.305}, {"member": "C", "r²SCAN": 0.324, "LDA": 0.323, "PBE0": 0.324, "ωB97M-V": 0.324, "Hartree–Fock": 0.324, "MP2": 0.324, "CCSD(T)": 0.324}, {"member": "N", "r²SCAN": 0.341, "LDA": 0.34, "PBE0": 0.341, "ωB97M-V": 0.342, "Hartree–Fock": 0.342, "MP2": 0.341, "CCSD(T)": 0.342}, {"member": "F", "r²SCAN": 0.376, "LDA": 0.375, "PBE0": 0.376, "ωB97M-V": 0.376, "Hartree–Fock": 0.377, "MP2": 0.376, "CCSD(T)": 0.376}, {"member": "Ne", "r²SCAN": 0.394, "LDA": 0.393, "PBE0": 0.394, "ωB97M-V": 0.395, "Hartree–Fock": 0.395, "MP2": 0.394, "CCSD(T)": 0.395}, {"member": "Na", "r²SCAN": 0.409, "LDA": 0.408, "PBE0": 0.409, "ωB97M-V": 0.409, "Hartree–Fock": 0.41, "MP2": 0.409, "CCSD(T)": 0.409}, {"member": "Mg", "r²SCAN": 0.419, "LDA": 0.418, "PBE0": 0.419, "ωB97M-V": 0.419, "Hartree–Fock": 0.42, "MP2": 0.419, "CCSD(T)": 0.419}, {"member": "Al", "r²SCAN": 0.426, "LDA": 0.425, "PBE0": 0.426, "ωB97M-V": 0.427, "Hartree–Fock": 0.427, "MP2": 0.426, "CCSD(T)": 0.427}, {"member": "Si", "r²SCAN": 0.435, "LDA": 0.434, "PBE0": 0.435, "ωB97M-V": 0.435, "Hartree–Fock": 0.436, "MP2": 0.435, "CCSD(T)": 0.435}, {"member": "P", "r²SCAN": 0.444, "LDA": 0.443, "PBE0": 0.444, "ωB97M-V": 0.444, "Hartree–Fock": 0.445, "MP2": 0.444, "CCSD(T)": 0.444}, {"member": "S", "r²SCAN": 0.453, "LDA": 0.452, "PBE0": 0.453, "ωB97M-V": 0.453, "Hartree–Fock": 0.454, "MP2": 0.453, "CCSD(T)": 0.453}, {"member": "Cl", "r²SCAN": 0.462, "LDA": 0.461, "PBE0": 0.462, "ωB97M-V": 0.463, "Hartree–Fock": 0.463, "MP2": 0.462, "CCSD(T)": 0.462}, {"member": "Ar", "r²SCAN": 0.471, "LDA": 0.47, "PBE0": 0.471, "ωB97M-V": 0.471, "Hartree–Fock": 0.472, "MP2": 0.471, "CCSD(T)": 0.471}, {"member": "K", "r²SCAN": 0.477, "LDA": 0.475, "PBE0": 0.477, "ωB97M-V": 0.477, "Hartree–Fock": 0.478, "MP2": 0.477, "CCSD(T)": 0.477}, {"member": "Ca", "r²SCAN": 0.48, "LDA": 0.479, "PBE0": 0.48, "ωB97M-V": 0.481, "Hartree–Fock": 0.482, "MP2": 0.481, "CCSD(T)": 0.481}, {"member": "Sc", "r²SCAN": 0.483, "LDA": 0.481, "PBE0": 0.483, "ωB97M-V": 0.483, "Hartree–Fock": 0.484, "MP2": 0.483, "CCSD(T)": 0.483}, {"member": "Ti", "r²SCAN": 0.486, "LDA": 0.484, "PBE0": 0.486, "ωB97M-V": 0.486, "Hartree–Fock": 0.487, "MP2": 0.486, "CCSD(T)": 0.486}, {"member": "Cr", "r²SCAN": 0.494, "LDA": 0.493, "PBE0": 0.494, "ωB97M-V": 0.495, "Hartree–Fock": 0.495, "MP2": 0.495, "CCSD(T)": 0.495}, {"member": "Mn", "r²SCAN": 0.499, "LDA": 0.498, "PBE0": 0.499, "ωB97M-V": 0.5, "Hartree–Fock": 0.501, "MP2": 0.5, "CCSD(T)": 0.5}, {"member": "Fe", "r²SCAN": 0.503, "LDA": 0.502, "PBE0": 0.503, "ωB97M-V": 0.504, "Hartree–Fock": 0.505, "MP2": 0.504, "CCSD(T)": 0.504}, {"member": "Co", "r²SCAN": 0.507, "LDA": 0.506, "PBE0": 0.507, "ωB97M-V": 0.507, "Hartree–Fock": 0.508, "MP2": 0.507, "CCSD(T)": 0.507}, {"member": "Ni", "r²SCAN": 0.51, "LDA": 0.509, "PBE0": 0.51, "ωB97M-V": 0.51, "Hartree–Fock": 0.511, "MP2": 0.51, "CCSD(T)": 0.511}, {"member": "Cu", "r²SCAN": 0.514, "LDA": 0.513, "PBE0": 0.514, "ωB97M-V": 0.514, "Hartree–Fock": 0.514, "MP2": 0.514, "CCSD(T)": 0.514}, {"member": "Zn", "r²SCAN": 0.519, "LDA": 0.518, "PBE0": 0.518, "ωB97M-V": 0.519, "Hartree–Fock": 0.519, "MP2": 0.519, "CCSD(T)": 0.519}, {"member": "Ga", "r²SCAN": 0.523, "LDA": 0.522, "PBE0": 0.523, "ωB97M-V": 0.523, "Hartree–Fock": 0.524, "MP2": 0.523, "CCSD(T)": 0.523}, {"member": "As", "r²SCAN": 0.533, "LDA": 0.532, "PBE0": 0.533, "ωB97M-V": 0.533, "Hartree–Fock": 0.534, "MP2": 0.533, "CCSD(T)": 0.533}, {"member": "Se", "r²SCAN": 0.538, "LDA": 0.536, "PBE0": 0.537, "ωB97M-V": 0.538, "Hartree–Fock": 0.539, "MP2": 0.538, "CCSD(T)": 0.538}, {"member": "Br", "r²SCAN": 0.543, "LDA": 0.542, "PBE0": 0.543, "ωB97M-V": 0.543, "Hartree–Fock": 0.544, "MP2": 0.543, "CCSD(T)": 0.543}, {"member": "Kr", "r²SCAN": 0.549, "LDA": 0.548, "PBE0": 0.549, "ωB97M-V": 0.55, "Hartree–Fock": 0.55, "MP2": 0.549, "CCSD(T)": 0.55}, {"member": "Rb", "r²SCAN": 0.555, "LDA": 0.554, "PBE0": 0.555, "ωB97M-V": 0.555, "Hartree–Fock": 0.556, "MP2": 0.555, "CCSD(T)": 0.555}, {"member": "Sr", "r²SCAN": 0.56, "LDA": 0.559, "PBE0": 0.56, "ωB97M-V": 0.561, "Hartree–Fock": 0.562, "MP2": 0.561, "CCSD(T)": 0.561}, {"member": "Y", "r²SCAN": 0.565, "LDA": 0.564, "PBE0": 0.565, "ωB97M-V": 0.565, "Hartree–Fock": 0.567, "MP2": 0.565, "CCSD(T)": 0.566}, {"member": "Zr", "r²SCAN": 0.569, "LDA": 0.567, "PBE0": 0.569, "ωB97M-V": 0.569, "Hartree–Fock": 0.57, "MP2": 0.569, "CCSD(T)": 0.569}, {"member": "Nb", "r²SCAN": 0.572, "LDA": 0.57, "PBE0": 0.572, "ωB97M-V": 0.572, "Hartree–Fock": 0.574, "MP2": 0.572, "CCSD(T)": 0.572}, {"member": "Mo", "r²SCAN": 0.575, "LDA": 0.574, "PBE0": 0.575, "ωB97M-V": 0.575, "Hartree–Fock": 0.577, "MP2": 0.575, "CCSD(T)": 0.576}, {"member": "Tc", "r²SCAN": 0.578, "LDA": 0.577, "PBE0": 0.578, "ωB97M-V": 0.579, "Hartree–Fock": 0.58, "MP2": 0.579, "CCSD(T)": 0.579}, {"member": "Ru", "r²SCAN": 0.582, "LDA": 0.581, "PBE0": 0.582, "ωB97M-V": 0.582, "Hartree–Fock": 0.584, "MP2": 0.583, "CCSD(T)": 0.583}, {"member": "Rh", "r²SCAN": 0.587, "LDA": 0.585, "PBE0": 0.587, "ωB97M-V": 0.587, "Hartree–Fock": 0.588, "MP2": 0.587, "CCSD(T)": 0.587}, {"member": "Pd", "r²SCAN": 0.591, "LDA": 0.59, "PBE0": 0.591, "ωB97M-V": 0.592, "Hartree–Fock": 0.592, "MP2": 0.592, "CCSD(T)": 0.592}, {"member": "Ag", "r²SCAN": 0.596, "LDA": 0.594, "PBE0": 0.596, "ωB97M-V": 0.596, "Hartree–Fock": 0.597, "MP2": 0.596, "CCSD(T)": 0.596}, {"member": "In", "r²SCAN": 0.603, "LDA": 0.601, "PBE0": 0.602, "ωB97M-V": 0.603, "Hartree–Fock": 0.604, "MP2": 0.603, "CCSD(T)": 0.603}, {"member": "Sn", "r²SCAN": 0.605, "LDA": 0.603, "PBE0": 0.605, "ωB97M-V": 0.605, "Hartree–Fock": 0.606, "MP2": 0.605, "CCSD(T)": 0.606}, {"member": "Sb", "r²SCAN": 0.607, "LDA": 0.605, "PBE0": 0.607, "ωB97M-V": 0.607, "Hartree–Fock": 0.609, "MP2": 0.607, "CCSD(T)": 0.608}, {"member": "Te", "r²SCAN": 0.609, "LDA": 0.607, "PBE0": 0.608, "ωB97M-V": 0.609, "Hartree–Fock": 0.61, "MP2": 0.609, "CCSD(T)": 0.609}, {"member": "I", "r²SCAN": 0.61, "LDA": 0.609, "PBE0": 0.61, "ωB97M-V": 0.611, "Hartree–Fock": 0.612, "MP2": 0.611, "CCSD(T)": 0.611}, {"member": "Xe", "r²SCAN": 0.613, "LDA": 0.611, "PBE0": 0.613, "ωB97M-V": 0.613, "Hartree–Fock": 0.615, "MP2": 0.614, "CCSD(T)": 0.614}, {"member": "Cs", "r²SCAN": 0.613, "LDA": 0.611, "PBE0": 0.613, "ωB97M-V": 0.614, "Hartree–Fock": 0.615, "MP2": 0.614, "CCSD(T)": 0.614}, {"member": "Ba", "r²SCAN": 0.612, "LDA": 0.61, "PBE0": 0.612, "ωB97M-V": 0.612, "Hartree–Fock": 0.614, "MP2": 0.613, "CCSD(T)": 0.613}, {"member": "La", "r²SCAN": 0.609, "LDA": 0.607, "PBE0": 0.609, "ωB97M-V": 0.609, "Hartree–Fock": 0.612, "MP2": 0.61, "CCSD(T)": 0.611}, {"member": "Lu", "r²SCAN": 0.606, "LDA": 0.605, "PBE0": 0.606, "ωB97M-V": 0.607, "Hartree–Fock": 0.607, "MP2": 0.606, "CCSD(T)": 0.606}, {"member": "Hf", "r²SCAN": 0.61, "LDA": 0.609, "PBE0": 0.61, "ωB97M-V": 0.61, "Hartree–Fock": 0.611}, {"member": "Ta", "r²SCAN": 0.613, "LDA": 0.612, "PBE0": 0.613, "ωB97M-V": 0.613, "Hartree–Fock": 0.614, "MP2": 0.612, "CCSD(T)": 0.613}, {"member": "W", "r²SCAN": 0.617, "LDA": 0.615, "PBE0": 0.617, "ωB97M-V": 0.617, "Hartree–Fock": 0.618, "MP2": 0.616, "CCSD(T)": 0.616}, {"member": "Re", "r²SCAN": 0.62, "LDA": 0.619, "PBE0": 0.62, "ωB97M-V": 0.62, "Hartree–Fock": 0.622, "MP2": 0.619, "CCSD(T)": 0.62}, {"member": "Os", "r²SCAN": 0.624, "LDA": 0.622, "PBE0": 0.624, "ωB97M-V": 0.624, "Hartree–Fock": 0.625, "MP2": 0.623, "CCSD(T)": 0.624}, {"member": "Ir", "r²SCAN": 0.628, "LDA": 0.626, "PBE0": 0.628, "ωB97M-V": 0.628, "Hartree–Fock": 0.629}, {"member": "Pt", "r²SCAN": 0.632, "LDA": 0.631, "PBE0": 0.632, "ωB97M-V": 0.632, "Hartree–Fock": 0.633}, {"member": "Au", "r²SCAN": 0.637, "LDA": 0.636, "PBE0": 0.637, "ωB97M-V": 0.637, "Hartree–Fock": 0.638}, {"member": "Hg", "r²SCAN": 0.642, "LDA": 0.641, "PBE0": 0.642, "ωB97M-V": 0.642, "Hartree–Fock": 0.643}, {"member": "Tl", "r²SCAN": 0.646, "LDA": 0.644, "PBE0": 0.646, "ωB97M-V": 0.646, "Hartree–Fock": 0.647}, {"member": "Pb", "r²SCAN": 0.649, "LDA": 0.648, "PBE0": 0.649, "ωB97M-V": 0.649, "Hartree–Fock": 0.651, "MP2": 0.649, "CCSD(T)": 0.65}, {"member": "Bi", "r²SCAN": 0.652, "LDA": 0.65, "PBE0": 0.652, "ωB97M-V": 0.652, "Hartree–Fock": 0.654, "MP2": 0.652, "CCSD(T)": 0.653}], "agreement": {"margin": 0.005, "all methods but Hartree–Fock": {"on_each_member's_sign": {"agree": 66, "disagree": 0}, "on_each_pair's_order": {"agree": 2054, "disagree": 0, "too_close_to_tell": 91}}, "all methods": {"on_each_member's_sign": {"agree": 66, "disagree": 0}, "on_each_pair's_order": {"agree": 2054, "disagree": 0, "too_close_to_tell": 91}}, "LDA against r²SCAN": {"on_each_member's_sign": {"agree": 66, "disagree": 0}, "on_each_pair's_order": {"agree": 2060, "disagree": 0, "too_close_to_tell": 85}, "mean_difference": -0.00124, "mean_absolute_difference_as_percent_of_the_mean_size": 0.2, "mean_absolute_difference_in_changes_between_members_as_percent_of_their_mean_size": 0.5}, "PBE0 against r²SCAN": {"on_each_member's_sign": {"agree": 66, "disagree": 0}, "on_each_pair's_order": {"agree": 2063, "disagree": 0, "too_close_to_tell": 82}, "mean_difference": -6.06e-05, "mean_absolute_difference_as_percent_of_the_mean_size": 0.0, "mean_absolute_difference_in_changes_between_members_as_percent_of_their_mean_size": 0.1}, "ωB97M-V against r²SCAN": {"on_each_member's_sign": {"agree": 66, "disagree": 0}, "on_each_pair's_order": {"agree": 2060, "disagree": 0, "too_close_to_tell": 85}, "mean_difference": 0.000242, "mean_absolute_difference_as_percent_of_the_mean_size": 0.0, "mean_absolute_difference_in_changes_between_members_as_percent_of_their_mean_size": 0.3}, "MP2 against r²SCAN": {"on_each_member's_sign": {"agree": 60, "disagree": 0}, "on_each_pair's_order": {"agree": 1699, "disagree": 0, "too_close_to_tell": 71}, "mean_difference": 0.000167, "mean_absolute_difference_as_percent_of_the_mean_size": 0.1, "mean_absolute_difference_in_changes_between_members_as_percent_of_their_mean_size": 0.4}, "CCSD(T) against r²SCAN": {"on_each_member's_sign": {"agree": 60, "disagree": 0}, "on_each_pair's_order": {"agree": 1699, "disagree": 0, "too_close_to_tell": 71}, "mean_difference": 0.000433, "mean_absolute_difference_as_percent_of_the_mean_size": 0.1, "mean_absolute_difference_in_changes_between_members_as_percent_of_their_mean_size": 0.5}, "Hartree–Fock against r²SCAN": {"on_each_member's_sign": {"agree": 66, "disagree": 0}, "on_each_pair's_order": {"agree": 2061, "disagree": 0, "too_close_to_tell": 84}, "mean_difference": 0.00123, "mean_absolute_difference_as_percent_of_the_mean_size": 0.2, "mean_absolute_difference_in_changes_between_members_as_percent_of_their_mean_size": 0.4}}}]}